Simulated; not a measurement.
{"formula": "MgTiF5", "space_group": "C2/c", "property": "electric field gradients and quadrupole couplings", "method": {"name": "r²SCAN+U (U = 1.4 eV on Ti)", "program": "dft", "known_error": "In our tests on 74 crystals, none a known magnet or with a U, 83 quadrupole couplings lay typically 10% from the measured ones, but small ones can be far off, and in four salts with nearly degenerate d orbitals Fe's Mössbauer splittings were mostly 1.6 to 3 times too large."}, "notes": ["The gradients are for atoms at rest. Vzz is the tensor's principal value of largest size. A coupling is the size of eQVzz/h, for the isotope's tabulated quadrupole moment Q (Stone, IAEA, INDC(NDS)-0833, 2021). A site's number counts its element's sites in the structure's order.", "The gradients are those of the magnetic state, whose order, uneven filling of the orbitals or slight distortion can give a site a gradient or an asymmetry that the structure's symmetry forbids. Where it makes a site's atoms differ, the largest is given. An NQR line leaves out the hyperfine field of that order, which would split it.", "The remaining notes are on the crystal's structure and ground state.", "In our tests on five chlorides and bromides, the gap in r²SCAN with a U was up to 1.5 eV too narrow. We have tested no fluoride, whose gap may be several eV too narrow.", "r²SCAN+U can choose the wrong magnetic order, or give one to a crystal that really has none.", "A U can give moments to a compound with one d electron that really has none, as it does the metal SrVO₃, and VO₂, whose ions really pair."], "caution": "Some of these results are doubtful; see the notes after them.", "values": {"sites": {"Mg": {"Vzz_1e21_V_per_m2": -1.44, "asymmetry": 0.75, "isotope": "25Mg", "quadrupole_coupling_size_MHz": 6.95, "highest_NQR_line_MHz": 1.92}, "Ti": {"Vzz_1e21_V_per_m2": -4.66, "asymmetry": 0.82, "Vzz_axis": "towards a neighbouring F", "isotope": "49Ti", "quadrupole_coupling_size_MHz": 27.8, "highest_NQR_line_MHz": 5.54}, "F1": {"Vzz_1e21_V_per_m2": -5.27, "asymmetry": 0.57}, "F2": {"Vzz_1e21_V_per_m2": 5.57, "asymmetry": 0.43}, "F3": {"Vzz_1e21_V_per_m2": 6.55, "asymmetry": 0.21}}}, "structure": {"cell": {"a": 8.509, "b": 6.25, "c": 7.399, "beta": 115.95}, "sites": [["Mg", "4e", 0, 0.4729, 0.25], ["Ti", "4a", 0, 0, 0], ["F", "4e", 0, 0.1369, 0.25], ["F", "8f", 0.0202, 0.3094, 0.9509], ["F", "8f", 0.2466, 0.0364, 0.6354]], "relaxed_in": "r²SCAN+U (U = 1.4 eV on Ti)", "starting_structure": "a calculated one from the Alexandria database"}, "ground_state": {"method": "r²SCAN+U", "program": "dft", "energy_above_hull_meV_per_atom": 41, "magnetic_order": "antiferromagnetic", "kind_of_order_is_decided_in_this_method": false}, "notes_on_the_results": {"notes": ["Where the asymmetry is near 1, Vzz's sign and axis say little.", "The remaining notes are on the crystal's structure and ground state.", "The magnetic order is undecided, since the lowest states are too close to rank with confidence.", "The gap depends on the order: in r²SCAN+U and on the same k-points, another state, with a net moment of 1.0 μB per formula unit, has a gap that is 0.20 eV narrower.", "The electrons with a U may settle in several states, and this is the lowest that a search found in this cell."]}, "run_times": {"this_property": ["r²SCAN+U single point with electric field gradients (14 atoms, 245 k-points, spin-polarised): 32 s on 16 vCPUs (AMD EPYC)."]}}